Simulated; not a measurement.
{"formula": "K2CdSb(SH)S3", "space_group": "P-1", "property": "electronic permittivity and Born charges", "method": {"name": "HSE06 perturbation theory, with the ions held, on the structure from r²SCAN+rVV10", "program": "dft", "known_error": "In our tests of HSE06 on 19 crystals without moments, the electronic permittivity was typically 2% from the measured one, and at worst 35% too low."}, "notes": ["The indices and the reflectance, at normal incidence, hold well below the gap and above the vibrations, and the polarisability is by Clausius and Mossotti's relation. A single permittivity is a mean over directions, and the single index and the reflectance follow from the mean electronic permittivity. The principal indices are listed lowest first, and the birefringence is their spread.", "Tensors have x along a and y in the plane of a and b, and a Born tensor is that of the atom at its site's listed position, with a row for each direction of the field. An element's sites are numbered in the structure's order.", "The structure's stability wasn't tested in HSE06.", "The values leave out spin–orbit coupling.", "The remaining notes are on the crystal's structure and ground state.", "The gap in r²SCAN+rVV10 is typically 20 to 30% too narrow, by our tests."], "caution": "Some of these results are doubtful; see the notes after them.", "structure": {"cell": {"a": 7.195, "b": 7.477, "c": 8.756, "alpha": 77.16, "beta": 88.62, "gamma": 87.39}, "sites": [["K", "2i", 0.203, 0.1533, 0.0564], ["K", "2i", 0.2613, 0.8798, 0.5741], ["Cd", "2i", 0.2591, 0.6157, 0.2042], ["Sb", "2i", 0.2605, 0.3786, 0.6146], ["H", "2i", 0.3842, 0.6365, 0.8766], ["S", "2i", 0.0012, 0.1841, 0.7065], ["S", "2i", 0.2064, 0.602, 0.9217], ["S", "2i", 0.3133, 0.2923, 0.362], ["S", "2i", 0.4892, 0.1658, 0.7631]], "relaxed_in": "r²SCAN+rVV10", "starting_structure": "a calculated one from the Open Quantum Materials Database"}, "values": {"electronic_permittivity": 4.09, "refractive_index": 2.02, "principal_refractive_indices": [1.885, 2.078, 2.098], "birefringence": 0.213, "reflectance_below_the_gap": 0.114, "electronic_polarisability_Å3_per_formula_unit": 27.8, "electronic_permittivity_tensor": [[4.33, -0.01, -0.03], [-0.01, 3.59, 0.17], [-0.03, 0.17, 4.35]], "born_charges_e": [{"site": "K1", "mean": 1.32, "tensor": [[1.15, -0.04, -0.07], [-0.03, 1.3, -0.16], [0.08, -0.05, 1.52]]}, {"site": "K2", "mean": 1.21, "tensor": [[1.11, 0.01, 0.06], [-0.03, 1.54, 0.11], [-0.05, -0.02, 0.98]]}, {"site": "Cd", "mean": 2.07, "tensor": [[2.33, -0.06, -0.1], [0.03, 1.53, 0.18], [0.21, -0.01, 2.34]]}, {"site": "Sb", "mean": 2.21, "tensor": [[2.8, 0.07, 0.08], [-0.02, 0.98, 0.21], [-0.14, 0.41, 2.83]]}, {"site": "H", "mean": 0.12, "tensor": [[0.06, -0.02, -0.03], [-0.06, 0.12, 0.02], [-0.12, 0.03, 0.18]]}, {"site": "S1", "mean": -1.84, "tensor": [[-2.78, -0.45, 0.69], [-0.04, -1.38, 0.04], [0.47, 0.18, -1.37]]}, {"site": "S2", "mean": -1.37, "tensor": [[-0.88, 0.05, 0.01], [0.07, -1.1, -0.35], [-0.06, -0.36, -2.12]]}, {"site": "S3", "mean": -1.89, "tensor": [[-1.23, 0.1, 0.18], [0.04, -1.59, -0.18], [0.17, -0.5, -2.83]]}, {"site": "S4", "mean": -1.82, "tensor": [[-2.55, 0.35, -0.8], [0.04, -1.39, 0.13], [-0.55, 0.32, -1.53]]}]}, "ground_state": {"method": "r²SCAN+rVV10", "program": "dft", "energy_above_hull_meV_per_atom": 0, "magnetic_order": "none"}, "notes_on_the_results": {"notes": ["Those differ slightly, which adds to the error of any difference between the runs, and can by itself fail a check.", "The field's k-mesh was a little too coarse. So HSE06's response is corrected by two thirds of the change that r²SCAN shows from that mesh to a converged one, since HSE06's electronic permittivity changed by about that share in our tests. Uncorrected, the mean electronic permittivity is 4.01."]}, "run_times": {"this_property": ["HSE06 single point (18 atoms, 8 k-points): 16 s on 16 vCPUs (AMD EPYC).", "HSE06 DFPT permittivity and Born charges with their ground state (18 atoms, 8 k-points): 13 min on 16 vCPUs (AMD EPYC).", "r²SCAN DFPT permittivity and Born charges with their ground state (18 atoms, 8 k-points): 68 s on 16 vCPUs (AMD EPYC).", "r²SCAN DFPT permittivity and Born charges with their ground state (18 atoms, 24 k-points, further k-points of its own for the field's response): 34 s on 16 vCPUs (AMD EPYC).", "Together these used 4.1 vCPU-hours."]}}